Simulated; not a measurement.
{"formula": "Sr3In2(PO4)4", "space_group": "P2_1/c", "property": "electric field gradients and quadrupole couplings", "method": {"name": "r²SCAN", "program": "dft", "known_error": "In our tests on 74 crystals, 83 quadrupole couplings of various elements lay typically 10% from the measured ones, and within 25% four times in five, though small ones can be far off."}, "notes": ["The gradients are for atoms at rest. Vzz is the tensor's principal value of largest size. A coupling is the size of eQVzz/h, for the isotope's tabulated quadrupole moment Q (Stone, IAEA, INDC(NDS)-0833, 2021). A site's number counts its element's sites in the structure's order.", "Spin–orbit coupling is left out, which can move the gradients at and beside In. In our tests it moved some heavy elements' by next to nothing, and Bi's in Bi₂Se₃ by over half.", "The remaining notes are on the crystal's structure and ground state.", "The gap in r²SCAN is typically 20 to 30% too narrow, by our tests."], "caution": "Some of these results are doubtful; see the notes after them.", "structure": {"cell": {"a": 8.721, "b": 9.716, "c": 8.89, "beta": 116.03}, "sites": [["Sr", "2a", 0, 0, 0], ["Sr", "4e", 0.2493, 0.158, 0.4483], ["In", "4e", 0.265, 0.6359, 0.27], ["P", "4e", 0.0321, 0.6333, 0.8499], ["P", "4e", 0.4098, 0.5784, 0.6954], ["O", "4e", 0.0408, 0.5087, 0.2303], ["O", "4e", 0.0749, 0.704, 0.7163], ["O", "4e", 0.0972, 0.2236, 0.6251], ["O", "4e", 0.1932, 0.5979, 0.0098], ["O", "4e", 0.2833, 0.6204, 0.5166], ["O", "4e", 0.3257, 0.0377, 0.2474], ["O", "4e", 0.4155, 0.0407, 0.7963], ["O", "4e", 0.4485, 0.7048, 0.816]], "relaxed_in": "r²SCAN", "starting_structure": "a guess, made by putting other elements into another crystal's structure, and relaxing or resizing it with learned potentials"}, "values": {"sites": {"Sr1": {"Vzz_1e21_V_per_m2": 7.11, "asymmetry": 0.3, "isotope": "87Sr", "quadrupole_coupling_size_MHz": 52.4, "highest_NQR_line_MHz": 8.68}, "Sr2": {"Vzz_1e21_V_per_m2": 7.67, "asymmetry": 0.92, "isotope": "87Sr", "quadrupole_coupling_size_MHz": 56.6, "highest_NQR_line_MHz": 8.74}, "In": {"Vzz_1e21_V_per_m2": -2.9, "asymmetry": 0.5, "Vzz_axis": "at 28° to its shortest bond (to O)", "isotope": "115In", "quadrupole_coupling_size_MHz": 54.2, "highest_NQR_line_MHz": 8.84}, "P1": {"Vzz_1e21_V_per_m2": -1.85, "asymmetry": 0.74}, "P2": {"Vzz_1e21_V_per_m2": -1.65, "asymmetry": 0.5}, "O1": {"Vzz_1e21_V_per_m2": 8.45, "asymmetry": 0.39, "isotope": "17O", "quadrupole_coupling_size_MHz": 5.23, "highest_NQR_line_MHz": 1.52}, "O2": {"Vzz_1e21_V_per_m2": 8.33, "asymmetry": 0.59, "isotope": "17O", "quadrupole_coupling_size_MHz": 5.15, "highest_NQR_line_MHz": 1.46}, "O3": {"Vzz_1e21_V_per_m2": 7.82, "asymmetry": 0.07, "isotope": "17O", "quadrupole_coupling_size_MHz": 4.84, "highest_NQR_line_MHz": 1.45}, "O4": {"Vzz_1e21_V_per_m2": 9.14, "asymmetry": 0.51, "isotope": "17O", "quadrupole_coupling_size_MHz": 5.66, "highest_NQR_line_MHz": 1.62}, "O5": {"Vzz_1e21_V_per_m2": 9.75, "asymmetry": 0.4, "isotope": "17O", "quadrupole_coupling_size_MHz": 6.03, "highest_NQR_line_MHz": 1.76}, "O6": {"Vzz_1e21_V_per_m2": 8.07, "asymmetry": 0.12, "isotope": "17O", "quadrupole_coupling_size_MHz": 5.0, "highest_NQR_line_MHz": 1.5}, "O7": {"Vzz_1e21_V_per_m2": 9.62, "asymmetry": 0.22, "isotope": "17O", "quadrupole_coupling_size_MHz": 5.95, "highest_NQR_line_MHz": 1.77}, "O8": {"Vzz_1e21_V_per_m2": 9.33, "asymmetry": 0.72, "isotope": "17O", "quadrupole_coupling_size_MHz": 5.77, "highest_NQR_line_MHz": 1.6}}}, "ground_state": {"method": "r²SCAN", "program": "dft", "energy_above_hull_meV_per_atom": 0, "magnetic_order": "none"}, "notes_on_the_results": {"notes": ["By Löwdin's projections, In's p orbital along the axis of Vzz holds 0.38 electrons, and the two across it 0.37 each on average. These counts move charge from anions to cations, so they compare only between sites with like neighbours, and to about 0.03 electron. In our tests an imbalance of under 0.2 electron followed the gradient poorly.", "Where the asymmetry is near 1, Vzz's sign and axis say little."]}, "run_times": {"this_property": ["r²SCAN single point with electric field gradients (50 atoms, 60 k-points): 26 s on 16 vCPUs (AMD EPYC).", "r²SCAN single point (50 atoms, 60 k-points): 40 s on 16 vCPUs (AMD EPYC).", "Together these used 18 vCPU-minutes."]}}